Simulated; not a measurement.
{"formula": "Ba3InIr2O9", "space_group": "P6_3/mmc", "property": "band gap", "method": {"name": "HSE06, without phonons or spin–orbit coupling", "program": "dft", "known_error": "In our tests HSE06 left no gap in two magnets that are measured to have one of about 1 eV or more."}, "notes": ["The calculation keeps the crystal's symmetry, so it could miss a gap that needs orbitals or charges to order, or atoms to pair.", "Spin–orbit coupling, which is left out, can open a gap in a partly filled 4d or 5d shell.", "An atomic sphere holds only a third to three quarters of a 4d or 5d ion's spin.", "The remaining notes are on the crystal's structure and ground state.", "Without a U, r²SCAN can turn an insulating oxide or halide with moments into a metal.", "r²SCAN can give a metal moments that are too large, or that the real one lacks, and can choose the wrong order."], "caution": "The crystal's structure or ground state is in some doubt; see the notes after the results.", "values": {"band_gap_eV": 0.0, "sizes_of_the_largest_moments_within_atomic_spheres_μB": {"Ir": 0.19}}, "structure": {"cell": {"a": 5.827, "c": 14.366}, "sites": [["Ba", "2b", 0, 0, 0.25], ["Ba", "4f", "1/3", "2/3", 0.0876], ["In", "2a", 0, 0, 0], ["Ir", "4f", "1/3", "2/3", 0.6637], ["O", "6h", 0.5088, 0.0176, 0.25], ["O", "12k", 0.1736, 0.3472, 0.5845]], "relaxed_in": "r²SCAN", "starting_structure": "a calculated one from the Materials Project"}, "ground_state": {"method": "r²SCAN", "program": "dft", "energy_above_hull_meV_per_atom": 0, "band_gap_eV": 0.0, "band_gap_with_spin_orbit_eV": 0.0, "magnetic_order": "antiferromagnetic", "kind_of_order_is_decided_in_this_method": false}, "notes_on_the_results": {"notes": ["The remaining notes are on the crystal's structure and ground state.", "The magnetic order is undecided, since the lowest states are too close to rank with confidence."]}, "run_times": {"this_property": ["HSE06 single point with band energies (30 atoms, 50 k-points, bands at 5 k-points, spin-polarised): 72 s on 32 vCPUs (AMD EPYC).", "PBEsol+U single point (30 atoms, 9 k-points, spin-polarised): 13 s on 4 vCPUs (AMD EPYC).", "HSE06 single point (30 atoms, 50 k-points, spin-polarised): 1.9 min on 16 vCPUs (Intel Xeon).", "Together these used 70 vCPU-minutes."]}}